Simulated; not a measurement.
{"molecule": "Cr(CO)4(N2)", "what": "The cross section and rate for the ionisation of tetracarbonyl(dinitrogen)chromium by electrons, with its polarisability, in the gas", "formula": "C4CrN2O4", "ligands": {"CO": "carbonyl", "N2": "dinitrogen"}, "about": "Each species is calculated as one molecule in vacuum, in its lowest form found. Molecules are chosen to fill series, and some have never been made.", "series": ["The ions of M(CO)4(N2), in the gas", "The ions of Cr(CO)4L (L neutral), in the gas"], "method": {"structure": "The lowest form found of the neutral, a singlet, from starts that the learned potential OrbMol-v2 proposed. It was relaxed in ωB97X-D3(BJ), in PySCF.", "cross_section": "The binary-encounter-Bethe (BEB) model of Kim and Rudd (Phys. Rev. A 50, 3954), a formula with no fitted constant, on the binding and kinetic energies of Hartree–Fock orbitals from PySCF 2.15.1. Those are in def2-TZVP. The level with the largest share (99%) of the orbital that ωB97X-D3(BJ)'s ion lacks is moved to ωB97M-V's vertical ionisation energy, as is any that lies above that, and the others keep Hartree–Fock's energies, which are often too deep. The rates depend strongly on those levels, so they're rougher than the peak. It's the total over all the ions that a collision gives, but leaves out excitation followed by autoionisation. Orbitals of like energies are listed together. Atoms beyond Ne have that basis uncontracted, and SBKJC core potentials, after Huo and Kim (Chem. Phys. Lett. 319, 576). Ionisation from those cores is left out.", "on_G₀W₀'s_levels": "The same sum, on ωB97X-D3(BJ)'s orbitals in that basis, with their binding energies from PySCF's G₀W₀ (density-fitted, by analytic continuation), and with no level moved. Each estimates a band of the photoelectron spectrum, without spin–orbit coupling, though beyond about 20 eV a real band often breaks up into satellites. Levels that DFT puts deeper than 40 eV only keep DFT's energies, and are marked so. A level's make-up is Löwdin's, in the free atoms' orbitals.", "dipole_and_polarisability": "ωB97M-V without its VV10 term, in PySCF, with all electrons in x2c-TZVPPall and diffuse functions. The polarisability is the electronic part alone, from the dipole in small static fields."}, "checks_against_measurements": ["On 1 measured peak cross section of a transition metal's compound, BEB on Hartree–Fock's levels is off by 0.30 Å² (2.0%), but that is too few to judge. BEB on G₀W₀'s levels is off by 9.7%.", "The rates, and the cross sections away from the peak, aren't checked.", "On 23 measured first photoelectron bands of transition metals' compounds (mostly closed shells), G₀W₀ is off by a mean of 0.25 eV (2.6%) and at most 0.7 eV, which passes the limit of 5% that was set beforehand. Their deeper levels aren't checked.", "On 16 measured polarisabilities (of hydrides, halides, three metallocenes and OsO4), ωB97M-V is off by a mean of 0.31 Å³ (3.6%), which passes the limit of 6% that was set beforehand, as do its trends. It had no case like this one, so this counts as unchecked."], "doubts": ["Some of these results are doubtful; see the notes after them."], "vertical_ionisation_energy_eV": {"ωB97M-V": 7.68, "PBE0-D3(BJ)": 8.0, "r²SCAN-D4": 8.29, "B2GP-PLYP-D3(BJ)": 8.8}, "Hartree–Fock_orbitals_[binding_eV,kinetic_eV,electrons]": [[8.7, 89.6, 2], [9.2, 96.6, 2], [9.3, 102.7, 2, "moved to the ionisation energy"], [15.9, 54.9, 6], [16.7, 54.2, 4], [17.2, 52.6, 6], [17.6, 50.8, 6], [18.2, 44.6, 4], [18.4, 53.1, 2], [19.2, 55.3, 2], [21.4, 70.2, 4], [22.0, 66.8, 4], [23.5, 57.0, 2], [40.7, 77.4, 8], [41.3, 69.6, 2], [60.7, 83.0, 6], [95.7, 45.7, 2], [309.2, 436.2, 8], [427.9, 602.1, 4], [561.7, 794.4, 8]], "BEB_cross_section_Å²": {"8 eV": 0.0314, "10 eV": 0.417, "12 eV": 0.948, "15 eV": 1.64, "20 eV": 3.62, "30 eV": 8.66, "50 eV": 13.8, "70 eV": 15.8, "100 eV": 16.4, "200 eV": 14.4, "500 eV": 9.2, "1000 eV": 5.77}, "its_peak": {"eV": 100, "Å²": 16.4}, "BEB_rate_coefficient_for_Maxwellian_electrons_m³_per_s": {"kT = 2 eV": {"value": 4.8e-16, "with_the_methods'_highest_and_lowest_ionisation_energies": [3.4e-16, 4.8e-16]}, "kT = 3 eV": {"value": 2.8e-15, "with_the_methods'_highest_and_lowest_ionisation_energies": [2.3e-15, 2.8e-15]}, "kT = 5 eV": {"value": 1.6e-14, "with_the_methods'_highest_and_lowest_ionisation_energies": [1.4e-14, 1.6e-14]}, "kT = 10 eV": {"value": 8.8e-14, "with_the_methods'_highest_and_lowest_ionisation_energies": [8.4e-14, 8.8e-14]}}, "on_G₀W₀'s_levels": {"G₀W₀_levels_[binding_eV,kinetic_eV,electrons,make-up]": [[7.7, 97.8, 4, "69% Cr 3d"], [7.9, 97.7, 2, "69% Cr 3d"], [14.0, 57.5, 4, "31% C 2s, 30% O 2p"], [14.0, 60.4, 2, "30% O 2p, 28% C 2s"], [15.1, 55.4, 4, "68% O 2p, 28% C 2p"], [15.5, 54.8, 6, "55% O 2p, 26% C 2p"], [16.0, 52.5, 8, "54% O 2p, 30% C 2p"], [16.5, 57.4, 2, "28% O 2p, 26% N 2p"], [17.1, 46.6, 4, "88% N 2p"], [18.4, 70.5, 4, "54% O 2p, 20% O 2s"], [19.0, 66.4, 4, "41% O 2p, 20% C 2s"], [20.2, 56.6, 2, "36% N 2s, 35% N 2p"], [34.1, 78.4, 4, "57% O 2s"], [34.7, 78.8, 4, "57% O 2s"], [35.2, 70.8, 2, "68% N 2s, 28% N 2p"], [52.8, 82.7, 6, "98% Cr 3p", "DFT's"], [82.7, 45.4, 2, "95% Cr 3s", "DFT's"], [282.7, 435.4, 8, "99% C 1s", "DFT's"], [396.0, 601.2, 4, "100% N 1s", "DFT's"], [525.0, 793.7, 8, "100% O 1s", "DFT's"]], "BEB_cross_section_Å²": {"8 eV": 0.0621, "10 eV": 0.7, "12 eV": 1.31, "15 eV": 2.19, "20 eV": 5.42, "30 eV": 11.4, "50 eV": 17.0, "70 eV": 19.0, "100 eV": 19.5, "200 eV": 16.8, "500 eV": 10.6, "1000 eV": 6.61}, "its_peak": {"eV": 94, "Å²": 19.5}, "BEB_rate_coefficient_for_Maxwellian_electrons_m³_per_s": {"kT = 2 eV": 7.3e-16, "kT = 3 eV": 4.2e-15, "kT = 5 eV": 2.3e-14, "kT = 10 eV": 1.2e-13}, "agreement": "Its first level, at 7.70 eV, is within 1% of ωB97M-V's vertical ionisation energy. Its peak is 19% above that on Hartree–Fock's levels, and its rate at kT = 3 eV is 47% above theirs."}, "in_ωB97M-V": {"dipole_moment_D": 3.18, "mean_polarisability_Å³": 17.0}, "atoms_in_ωB97X-D3(BJ)_Å": "Cr 0.000 0.000 0.000; C 1.651 0.621 -0.741; O 2.580 1.068 -1.224; C -0.838 0.536 -1.544; O -1.362 0.875 -2.505; C -1.716 -0.454 0.712; O -2.775 -0.641 1.087; C -0.223 1.701 0.741; O -0.372 2.749 1.172; N 0.350 -1.896 -0.591; N 0.544 -2.927 -0.905", "notes_on_the_results": {"doubts": ["ωB97M-V lies 0.32 eV outside the other functionals' range for the vertical ionisation energy, so the main value is unsure. In smaller compounds of transition metals where it did so, CCSD(T) usually lay towards the others."]}, "run_times": ["ωB97X-D3(BJ) relaxations of a neutral species, with its vibrations, and its single points in four functionals and with spin–orbit coupling, and its ions at that structure, its Hartree–Fock orbitals and its dipole in small fields, in PySCF (11 atoms): 2,415 s on 8 vCPUs (AMD EPYC).", "ωB97X-D3(BJ) single points of a neutral and its cation, with the neutral's Hartree–Fock orbitals and G0W0 levels, in PySCF (11 atoms): 248 s on 8 vCPUs (AMD EPYC)."]}